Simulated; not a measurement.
{"formula": "HgCl", "space_group": "I4/mmm", "property": "a structure, formation energy and energy above competing phases from up to four learned potentials", "method": {"name": "a look by learned potentials, starting from the crystal as relaxed in r²SCAN+rVV10", "program": "UPET 0.3.1; MACE 0.3.16; ASE 3.30", "run_in": "the learned potential PET-MAD", "as_run": ["Learned potentials relaxed the crystal again, with its symmetry kept, so the structure and all values here come from their relaxations and not from DFT's. They give no moments and no gap. This is PET-MAD's structure."], "in_general": "Up to four learned potentials, and not DFT, relax the crystal, its elements and its likeliest competing phases: PET-MAD 1.6 and PET-OMATPES, which learned r²SCAN, and PET-OMat and MACE-MPA-0, which learned PBE. The first that suits it gives the values. None has dispersion or tells magnetic orders apart. For nine in ten dense, nonmagnetic crystals, volume was within 1% of r²SCAN's, and energy above competing phases within 25 meV per atom. ASE relaxes each structure, and our own scripts compare their energies. A gas is taken as a solid, with a fixed correction to r²SCAN's gas in the potentials that learned that functional.", "caveats": ["This crystal's bonds form no network in three dimensions. If its parts are held together only weakly, the volume can be far off, since the energy then changes little with the gaps between them and no potential has dispersion."]}, "notes": ["potential | learned from | space group | volume (Å³ per atom) | formation energy (eV per atom) | height above the lowest mixture (meV per atom)", "Fixed settings of the potentials' relaxations of a crystal and its competing phases, unless a run says otherwise: BFGS moves the atoms and the cell together, in steps of up to 0.15 Å, until the forces are under 0.003 eV/Å or ten energies in a row lie within 0.04 meV per atom. It stops after 300 steps, or fewer in a cell of over 20 atoms, and has then settled only if its energy moved by under 2 meV per atom in the last fifth of those steps."], "caution": "Some of these results are doubtful; see the notes after them.", "values": {"volume_in_a_learned_potential_at_its_own_relaxed_structure_in_Å³_per_atom": 28.28, "formation_energy_in_a_learned_potential_at_its_own_relaxed_structures_in_eV_per_atom": -0.712, "energy_above_competing_phases_in_a_learned_potential_at_its_own_relaxed_structures_in_meV_per_atom": -84}, "structure": {"cell": {"a": 4.411, "c": 11.014}, "sites": [["Hg", "4e", 0, 0, 0.1161], ["Cl", "4e", 0, 0, 0.3389]], "relaxed_in": "r²SCAN+rVV10", "starting_structure": "a measured one from the Crystallography Open Database"}, "notes_on_the_results": {"notes": ["Learned potentials relaxed the crystal again, with its symmetry kept, so the structure and all values here come from their relaxations and not from DFT's. They give no moments and no gap. This is PET-MAD's structure.", "Relaxed HgCl: space group I4/mmm, 4 atoms in the primitive cell, 28.28 Å³ per atom, 6.93 g/cm³", "{\"group\": \"I4/mmm\", \"cell\": {\"a\": 4.533, \"c\": 11.009}, \"sites\": [[\"Hg\", \"4e\", 0, 0, 0.1166], [\"Cl\", \"4e\", 0, 0, 0.3382]]}", "Neighbours: Hg has 1 Cl at 2.44 Å and 1 Hg at 2.57 Å (Cl–Hg–Hg 180°) [4 more Cl at 3.24 Å]. Cl has 1 Hg at 2.44 Å.", "The strongest bonds, judged by their lengths, form separate Hg₂Cl₂ groups, and the shortest contact between those is Hg–Cl at 3.24 Å.", "PET-MAD | r²SCAN | I4/mmm | 28.28 | −0.712 | −84", "PET-OMATPES | r²SCAN | I4/mmm | 28.26 | −0.679 | −81", "PET-OMat | PBE | I4/mmm | 31.22 | −0.536 | −66", "MACE-MPA-0 | PBE | I4/mmm | 31.24 | −0.544 | −66", "Each potential's energies are on its own scale. It relaxed the elements too, and the listed phases that were likeliest to compete: 5 compounds of other formulas. In PET-MAD the energy above these competing phases is −84 meV per atom, which is the height above the mixture.", "In PET-MAD, PET-OMat and MACE-MPA-0, the lowest mixture is 56% Hg₃Cl₂ (from Alexandria, space group Fdd2) and 44% Hg₃Cl₅ (from Alexandria, space group P-1), by atoms. In PET-OMATPES, it is 57% Hg₃Cl₅ (from Alexandria, space group P-1) and 43% Hg₂Cl (from Alexandria, space group C2/m), by atoms.", "In PET-OMat and MACE-MPA-0, which learned PBE, the volume is at least 10% larger than in PET-MAD and PET-OMATPES, which learned r²SCAN, where about 2% is usual. This crystal's bonds form no network in three dimensions. If its parts are held together only weakly, the volume can be far off, since the energy then changes little with the gaps between them and no potential has dispersion.", "Relaxing the crystal took 13 steps in PET-MAD, 13 steps in PET-OMATPES (from PET-MAD's result), 14 steps in PET-OMat and 14 steps in MACE-MPA-0."]}, "run_times": {"this_calculation": ["The learned potentials MACE-MPA-0, PET-MAD, PET-OMat and PET-OMATPES, relaxation in each, 10 runs: from 20 s (4 atoms) to 48 s (16 atoms) on 4 vCPUs (AMD EPYC), summing to 5.8 min."]}}